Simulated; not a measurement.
{"formula": "ZnBeS2", "space_group": "Pmn2_1", "property": "Seebeck coefficient against doping and temperature", "of": {"carriers": "holes"}, "method": {"name": "Boltzmann equation at a constant relaxation time, on r²SCAN's bands with spin–orbit coupling", "program": "The DFT code and BoltzTraP2 26.3.1", "known_error": "In our only tests with gaps over 1 eV in r²SCAN, on three oxides and TiCoSb, whose gaps reach 2.2 eV, it fell short of all 14 measured coefficients, typically by a third."}, "notes": ["BoltzTraP2 interpolated the bands from 326 k-points that symmetry leaves distinct, and misses further points near the edges by about 1 meV.", "Each mass is that of one parabolic band with as many holes and the same conductivity or Seebeck coefficient.", "While one sign of carrier conducts, the coefficient depends on how the relaxation time changes with energy, and not on its length. The second set of values has scattering in proportion to the density of states, which in doped crystals missed measurements by more, nearly always falling short, and sometimes had the wrong sign.", "Doping only moves the Fermi level in the static crystal's bands, which is crude at 10²¹ per cm³. Phonon drag and polarons are left out, and whether the crystal can be so doped or so heated isn't calculated.", "The remaining notes are on the crystal's structure and ground state.", "The gap in r²SCAN is typically 20 to 30% too narrow, by our tests."], "caution": "Some of these results are doubtful; see the notes after them.", "structure": {"cell": {"a": 3.614, "b": 7.277, "c": 5.126}, "sites": [["Zn", "2a", 0, 0.1368, 0], ["Be", "2a", 0, 0.6152, 0.0033], ["S", "2a", 0, 0.393, 0.2715], ["S", "2a", 0, 0.859, 0.2216]], "relaxed_in": "r²SCAN", "starting_structure": "a calculated one from the Alexandria database"}, "values": {"net_doping_per_cm3": [1e+18, 1e+19, 1e+20, 1e+21], "seebeck_coefficient_microvolt_per_K": {"300 K": [548, 350, 154, 38], "600 K": [614, 416, 220, 80], "900 K": [667, 469, 274, 121]}, "seebeck_coefficient_with_scattering_by_density_of_states_microvolt_per_K": {"300 K": [535, 337, 142, 0], "600 K": [589, 391, 192, 22], "900 K": [623, 425, 227, 51]}, "seebeck_coefficient_by_axis_microvolt_per_K": {"a": {"300 K": [547, 349, 153, 25], "600 K": [608, 410, 213, 56], "900 K": [651, 453, 256, 91]}, "b": {"300 K": [624, 429, 255, 154], "600 K": [898, 701, 498, 215], "900 K": [907, 709, 503, 246]}, "c": {"300 K": [550, 352, 156, 51], "600 K": [624, 426, 231, 98], "900 K": [685, 488, 294, 140]}}, "conductivity_over_relaxation_time_1e18_per_ohm_m_s": {"300 K": [0.04, 0.4, 3.9, 28], "600 K": [0.036, 0.36, 3.5, 28], "900 K": [0.033, 0.33, 3.2, 27]}, "conductivity_over_relaxation_time_by_axis_1e18_per_ohm_m_s": {"a": {"300 K": [0.095, 0.95, 9.2, 57], "600 K": [0.084, 0.84, 8.1, 54], "900 K": [0.073, 0.72, 7.0, 50]}, "b": {"300 K": [0.00021, 0.0022, 0.025, 4.4], "600 K": [0.00096, 0.0098, 0.12, 6.4], "900 K": [0.0031, 0.031, 0.35, 8.5]}, "c": {"300 K": [0.025, 0.25, 2.5, 22], "600 K": [0.024, 0.24, 2.4, 22], "900 K": [0.023, 0.23, 2.3, 22]}}, "fermi_level_below_the_valence_band_top_eV": {"300 K": [-0.11, -0.05, 0.02, 0.24], "600 K": [-0.26, -0.14, -0.01, 0.22], "900 K": [-0.44, -0.26, -0.07, 0.2]}, "conductivity_mass_in_electron_masses": {"300 K": [0.7, 0.7, 0.72, 1.0], "600 K": [0.77, 0.78, 0.8, 1.0], "900 K": [0.86, 0.86, 0.88, 1.0]}, "seebeck_mass_in_electron_masses": {"300 K": [1.5, 1.5, 1.4, 1.3], "600 K": [1.3, 1.3, 1.2, 1.4], "900 K": [1.3, 1.3, 1.3, 1.5]}, "highest_power_factor_over_relaxation_time_1e10_W_per_m_K2_s": {"300 K": 9.3, "600 K": 19, "900 K": 39}, "doping_at_that_power_factor_per_cm3": {"300 K": 8e+19, "600 K": 2e+20, "900 K": 1e+21}, "seebeck_coefficient_at_that_power_factor_microvolt_per_K": {"300 K": 170, "600 K": 165, "900 K": 121}, "gap_of_these_bands_eV": 3.3}, "ground_state": {"method": "r²SCAN", "program": "dft", "energy_above_hull_meV_per_atom": 25, "magnetic_order": "none"}, "notes_on_the_results": {"notes": ["The bands have a gap of 3.30 eV, against a gap of 3.30 eV without spin–orbit coupling.", "Within 0.3 eV of their top, the valence bands have maxima at the zone-boundary point k = (0, 0.5, 0) (one valley), at Γ (one valley, 0.20 eV lower) and at Γ (one valley, 0.26 eV lower). Here k is in the reciprocal axes of the conventional cell. Valleys with a barrier of under 15 meV between them count as one.", "The values without an axis are for grains of all orientations side by side. It can conduct under 5% as well along b as it does at best, so the coefficient there is of little use.", "The highest power factor is sought among the dopings of 10¹⁷ to 10²¹ per cm³ that give the coefficient the carriers' own sign, and leave the Fermi level within 0.5 eV of the gap. At 900 K it is still rising at one of those limits."]}, "run_times": {"this_property": ["r²SCAN+SOC single point with band energies, 3 runs (8 atoms, 80 k-points): from 10 s (bands at 60 k-points) to 35 s (bands at 146 k-points) on 16 vCPUs (Intel Xeon), summing to 58 s.", "BoltzTraP2, band interpolation and Boltzmann transport (8 atoms, 12 bands, 326 irreducible k-points): 5 s on 4 vCPUs (AMD EPYC).", "BoltzTraP2, band interpolation and search for valleys (8 atoms, 12 bands, 326 irreducible k-points): 3 s on 4 vCPUs (AMD EPYC).", "Together these used 16 vCPU-minutes."]}}